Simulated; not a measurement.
{"formula": "BaMgZnS3", "space_group": "Cmcm", "property": "relaxed structure and formation energy", "method": {"name": "r²SCAN", "program": "dft", "known_error": "On compounds other than oxides and halides in our tests, it missed measured formation enthalpies by 0.06 eV per atom and volumes by 1.6% on average. Its competing phases and elements may have used any of our builds. Put on one zero, their energies agreed within 0.13 meV per atom in nine of ten, but about one magnetic run in fifty ended in another state."}, "notes": ["A learned potential took the relaxation's first steps, and DFT finished it. No distortion of lower symmetry was looked for, except any that an order of spins or orbitals brings, so the crystal may be unstable against one.", "The hull is built from a list of measured and predicted phases of these elements, in the same method. Most of those were relaxed by a learned potential and then loosely by DFT, which in a few left the potential's cell as it was.", "A label such as S1 counts that element's sites, in the structure's order.", "The formation energy is relative to bcc Ba, hcp Mg, hcp Zn and orthorhombic S₈.", "Our list of phases has no other structure of this formula, so none was compared.", "The gap in r²SCAN is typically 20 to 30% too narrow, by our tests."], "structure": {"cell": {"a": 3.97, "b": 13.571, "c": 9.92}, "sites": [["Ba", "4c", 0, 0.2524, 0.25], ["Mg", "4a", 0, 0, 0], ["Zn", "4c", 0, 0.5325, 0.25], ["S", "4c", 0, 0.9361, 0.25], ["S", "8f", 0, 0.3737, 0.5575]], "relaxed_in": "r²SCAN", "before_relaxation": {"source": "a calculated one from the Alexandria database", "space_group": "Cmcm", "cell": {"a": 3.996, "b": 13.676, "c": 9.995}, "sites": [["Ba", "4c", 0, 0.2505, 0.25], ["Mg", "4a", 0, 0, 0], ["Zn", "4c", 0, 0.5307, 0.25], ["S", "4c", 0, 0.9337, 0.25], ["S", "8f", 0, 0.3745, 0.5579]]}}, "values": {"formation_energy_eV_per_atom": -1.669, "energy_above_hull_meV_per_atom": 35, "cohesive_energy_eV_per_atom": 4.02, "band_gap_eV": 2.61, "gap_is_direct": false, "least_direct_gap_eV": 2.84, "density_g_per_cm3": 4.02, "volume_Å3_per_atom": 22.27, "magnetic_order": "none", "dimensions_of_bonding": 3, "is_polar": false, "nearest_neighbours_Å": {"Zn–S": 2.29, "Mg–S": 2.63, "Ba–S": 3.19}, "neighbours": {"Ba": "8 S (2 at 3.19, 4 at 3.24 and 2 at 3.47 Å)", "Mg": "6 S (2 at 2.63 and 4 at 2.68 Å) [MgS₆ octahedron, angles 85 to 95°]", "Zn": "4 S (2 at 2.29 and 2 at 2.38 Å) [ZnS₄ tetrahedron]", "S1": "2 Zn at 2.38 Å (113° apart), 2 Mg at 2.63 Å and 2 Ba at 3.19 Å", "S2": "1 Zn at 2.29 Å, 2 Mg at 2.68 Å and 3 Ba (2 at 3.24 and 1 at 3.47 Å)"}, "shortest_distances_of_other_pairs_Å": {"Mg–Zn": 3.21, "Ba–Zn": 3.58, "Ba–Ba": 3.97, "Mg–Mg": 3.97, "Zn–Zn": 3.97}, "lowest_mixture_of_other_formulas": [{"formula": "Ba2ZnS3", "space_group": "Pnma", "share_of_atoms": 0.5, "formation_energy_eV_per_atom": -1.961, "structure_is_from": "OQMD"}, {"formula": "MgS", "space_group": "Fm-3m", "share_of_atoms": 0.333, "formation_energy_eV_per_atom": -1.677, "structure_is_from": "the Materials Project"}, {"formula": "ZnS", "space_group": "F-43m", "share_of_atoms": 0.167, "formation_energy_eV_per_atom": -0.982, "structure_is_from": "the Materials Project"}], "energy_above_that_mixture_meV_per_atom": 35}, "notes_on_the_results": {"notes": ["Through its 8 S, Ba shares faces with 2 Ba, edges with 4 Ba, 6 Mg and 3 Zn, and corners with 4 Mg and 4 Zn. Through its 6 S, Mg shares edges with 6 Ba, 2 Mg and 4 Zn, and corners with 4 Ba and 2 Mg (Mg–S–Mg 141°). Through its 4 S, Zn shares edges with 3 Ba and 4 Mg, and corners with 4 Ba and 2 Zn (Zn–S–Zn 113°).", "No moments survive from a start with parallel spins.", "The band gap is indirect, from Γ to the zone-boundary point k = (0, 1, 0). The least direct gap lies at the zone-boundary point k = (0, 1, 0). Here k is in the reciprocal axes of the conventional cell."]}, "run_times": {"relaxation_and_ground_state": ["The learned potential PET-MAD, first guess at the structure, which DFT may not use (12 atoms): 11 s on 4 vCPUs (AMD EPYC).", "r²SCAN single point, 2 runs (12 atoms): 16 s (48 k-points, spin-polarised) and 17 s (144 k-points) on 4 vCPUs (AMD EPYC).", "r²SCAN relaxation (12 atoms, 48 k-points, 5 steps): 20 s on 4 vCPUs (AMD EPYC).", "r²SCAN single point with band energies (12 atoms, 48 k-points, bands at 90 k-points): 11 s on 16 vCPUs (AMD EPYC).", "r²SCAN single point with band energies, 2 runs (12 atoms, 48 k-points): 14 s (bands at 27 k-points) and 14 s (bands at 9 k-points) on 4 vCPUs (AMD EPYC).", "Together these used 9.1 vCPU-minutes."]}}